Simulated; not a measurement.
{"step": "Ti(NH2)(Cp)* + H* → Ti(NH2)* + CpH*", "abbreviations": {"CpH": "cyclopentadiene, C5H6", "Cp": "cyclopentadienyl, C5H5"}, "face": "TiN(100)", "about": "Part of a network of reactions for the thermal atomic layer deposition of TiN on itself. The slab was cut from the crystal at rev-vdW-DF2's lattice (a = 4.230 Å), and is 6.4 Å thick, with its lowest 50% of atoms held and N and Ti outermost. In rev-vdW-DF2 it had the lowest surface energy of 6 endings with the film's own formula, of 6 low-index faces that aren't polar, each in its smallest cell. In rev-vdW-DF2's tests of this slab with Cl, CO and an adatom, a finer k-mesh than the energies' moved an energy of adsorption by up to 0.03 eV (1.4%), a wider cell (where the site was the same) by 0.010 eV (0.5%), and more held layers by 0.12 eV (6.2%), where the percentages are of those energies' mean size. Its low work function can bring the program's warning of density in the vacuum, but 7.5 Å more vacuum moved the energies of NH₃, NH₂ and Br by under 0.001 eV (0.1% of their binding). Vibrations are taken on a rigid slab, so by the reduced mass the stretch of a bond to one of its N, other than H's, can be a quarter or more too low.", "method": "Plane-wave PAW DFT in our DFT code. rev-vdW-DF2 made the structures and vibrations, from starts that learned potentials proposed, and r²SCAN+rVV10, optB88-vdW and RPBE are single points on those structures. optB88-vdW is close kin to rev-vdW-DF2, so their agreement shows little, and RPBE has no dispersion, so it binds large fragments too weakly. A star marks what is adsorbed. Each fragment is alone in its cell on a clean face, where a film that grows is crowded and rough. Energies are electronic, with no zero-point energy unless they say so. The slab is Ti48N48, with its lowest 48 atoms held, in a cell of 1.07 nm² by 25 Å, with a dipole correction. Its k-mesh is 2×2 shifted for structures and 3×3 for energies, which are extrapolated from a Gaussian smearing of 0.2 eV. Each energy had a search for lower electronic states. rev-vdW-DF2's also tested for a magnet, and the other methods have spin only where it found one. Wavenumbers are with the slab held still, so by the reduced mass the stretch of a bond to one of its atoms is too low, by up to about half where that atom is much the lighter. Reactants and products are each at their lowest found, and apart, from runs that aren't among those timed here. Atoms count as bonded within 1.22 times the sum of their covalent radii plus 0.1 Å, and hollows of different stacking aren't told apart.", "search": "The learned potential PET-MAD began 64 scans, and refined the lowest, which it also tried at 24 other places. Another learned potential climbed from 32 copies of the lowest tops. DFT tried 3 of the lowest paths, and a lower one may exist. Moves between sites and conformers are taken to be faster than the step. One calculator jumped between all these structures, which is the likely cause of any warning on its trajectory's energy.", "known_errors": ["Against 15 barriers of small molecules on Ru, Rh, Ir and NiAl, derived from measurements (three are those of functionals that match molecular beams, one of them RPBE), the mean absolute error was 0.41 eV (46% of the mean size) in rev-vdW-DF2, 0.50 (55%) in r²SCAN+rVV10, 0.35 (39%) in optB88-vdW and 0.16 (18%) in RPBE. On average rev-vdW-DF2 put the 7 from the gas 0.56 eV (77%) too low, the 5 splittings on the surface 0.29 eV (31%) too low and the 3 recombinations 0.28 eV (22%) too high. In rev-vdW-DF2, 29 differences between them of over 0.2 eV (0.87 on average) were 58% off, and 86% had the right sign. So rev-vdW-DF2 missed our pass mark (0.2 eV and 25%, with differences under 50% off and 85% right in sign). RPBE met it. Trends between faces are barely tested. No measured case had a halogen, a precursor or a large ligand, or was on Mo or a silicide.", "In all 26 whole reactions that were checked against tabulated enthalpies (of metal halides, carbonyls and RuO₄), all four methods put the way from the gaseous precursor to the film too far uphill, by a mean 1.6 to 1.9 eV a molecule (47% to 57% of the mean size). Their spread doesn't show this error, and how it's shared among the steps is unknown.", "A random 162 steps were searched again on PET-MAD alone, about three times as hard and from another seed. In rev-vdW-DF2 its top was over 0.1 eV lower (about 14% of a typical barrier) in 24, and that much higher in 11. Only 10 of the lower ones were converged saddles that lead to the products, and those were at most 0.5 eV lower.", "As a test of the program alone, VASP made r²SCAN+rVV10 single points on the same structures for 1099 steps of smaller fragments without spin. Its barriers differed from our DFT code's by a mean 0.004 eV (0.6% of their mean size), and by at most 0.03."], "outcome": "On the lowest proposed path DFT couldn't converge this step's saddle, so the barrier is only an estimate, which may be too high or too low. The top is no stationary point: DFT relaxed it with its reacting coordinates held where PET-MAD's path was highest, and with springs on any other bond within the adsorbate that was about to part. ", "reaction_energy_eV": {"rev-vdW-DF2": 2.3, "r²SCAN+rVV10": 2.51, "optB88-vdW": 2.29, "RPBE": 2.36, "range": "0.22 eV, 9% of their mean size (0.22 eV without RPBE)", "signs": "agree"}, "in_rev-vdW-DF2": {"apart": {"Ti(NH2)(Cp)*": "Ti to 1 N and 4 Ti; N to 1 Ti", "H*": "H to 1 Ti", "Ti(NH2)*": "Ti to 1 N and 4 Ti; N to 1 Ti", "CpH*": "no bond to the slab"}, "at_the_top": {"bonds_to_the_slab_Å": {"Ti1–N(s)": [1.88], "Ti1–Ti(s)": [2.82, 2.87, 3.01, 3.07], "N12–Ti(s)": [2.25]}, "own_bonds_Å": {"C2–C4": 1.46, "C4–C6": 1.36, "C6–C8": 1.5, "C2–C10": 1.36, "C8–C10": 1.5, "Ti1–N12": 2.0}, "bader_charge_e": 0.09, "bader_charges_e": {"Ti1": 0.87, "C2": -0.07, "C4": -0.08, "C6": -0.05, "C8": -0.01, "C10": -0.09, "N12": -1.29}, "work_function_eV": {"clean": 3.17, "with_it": 2.87}, "d_band_centre_of_the_bonded_atoms_when_clean_eV": 0.79, "moment_of_the_cell_μB": 0.91, "largest_move_of_a_slab_atom_Å": 0.15, "wavenumbers_cm-1": "32 55 74 90 97 117 141 144 169 281 314 371 441 511 522 548 577 665 687 783 796 863 886 891 911 940 1000 1059 1067 1088 1214 1265 1316 1355 1444 1462 1541 2627 2913 3080 3109 3115 3127 3319 3410"}}, "notes_on_the_results": {"doubts": ["The minimum just before the top, with the reactants side by side, lies 0.55 eV below them apart, so the barrier from there is that much higher."]}, "run_times": ["a search for a fragment's poses with the learned potential PET-MAD (110 atoms): 679 s on 16 vCPUs (AMD EPYC).", "a search for a step's saddles with the learned potential PET-MAD (111 atoms): 4,689 s on 16 vCPUs (AMD EPYC).", "rev-vdW-DF2 search for a saddle and its ends in our DFT code, with the learned potential PET-MAD choosing the steps (111 atoms): 7,912 s on 16 vCPUs (Intel Xeon).", "rev-vdW-DF2 relaxation of a slab in our DFT code (96 atoms): 72 s on 16 vCPUs (Intel Xeon).", "rev-vdW-DF2 single point on a slab in our DFT code, with a search for lower electronic states, 2 runs (96 atoms): 53 to 339 s each on 16 vCPUs (AMD EPYC, Intel Xeon).", "r²SCAN+rVV10 single point on a slab in our DFT code, with a search for lower electronic states (96 atoms): 141 s on 16 vCPUs (AMD EPYC).", "optB88-vdW single point on a slab in our DFT code, with a search for lower electronic states (96 atoms): 53 s on 16 vCPUs (AMD EPYC).", "RPBE single point on a slab in our DFT code, with a search for lower electronic states (96 atoms): 125 s on 16 vCPUs (Intel Xeon).", "searches for saddles and their ends with a learned potential, and not DFT (111 atoms): 34 s on one shared H100.", "rev-vdW-DF2 single point on a slab in our DFT code, with a search for lower electronic states (111 atoms): 621 s on 32 vCPUs (AMD EPYC).", "r²SCAN+rVV10 single point on a slab in our DFT code, with a search for lower electronic states (111 atoms): 457 s on 32 vCPUs (Intel Xeon).", "optB88-vdW single point on a slab in our DFT code, with a search for lower electronic states (111 atoms): 732 s on 32 vCPUs (Intel Xeon).", "RPBE single point on a slab in our DFT code, with a search for lower electronic states (111 atoms): 232 s on 32 vCPUs (Intel Xeon).", "rev-vdW-DF2 force constants of an adsorbate by finite differences in our DFT code, 3 runs (111 atoms): 1,219 to 1,726 s each on 16 vCPUs (AMD EPYC, Intel Xeon)."]}